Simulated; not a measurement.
{"series": "Guests put into the same voids of amorphous Ru₃₇Ta₃₇N₂₆, in which only the guest changes", "guest": "Zn", "host": "amorphous Ru₃₇Ta₃₇N₂₆", "what": "One extra Zn atom, put in turn into each cell's roomiest void and the roomiest that lies 4.5 Å or more from that, and the lowest way that was found out of the place in which it comes to rest. That can be the site of a host atom, which it has pushed away. These are single hops, often uphill or with neighbours moving too, and not a path across the film.", "method": "Plane-wave PAW DFT in our DFT code, in neutral cells at the host's own lattice, with a Gaussian smearing of 0.1 eV and no vibrational terms. r²SCAN relaxed the atoms to about 0.025 eV/Å, and ran climbing-image elastic bands to 0.06, at the one k-point (¼, ¼, ¼) and without the program's default test that a top has only one unstable direction. Its energies are single points with a search for lower electronic states, on a shifted 2×2×2 mesh, with a smooth cutoff centred on 510 eV, and are extrapolated to no smearing. PBEsol and RPBE have the same structures, scaled to the host's volume in that functional, with no relaxation or search of their own, so a very low barrier can come out negative. They start from r²SCAN's state, or for a foreign guest from V to Ni afresh, with a moment on it.", "search": "The learned potential PET-MAD-S 1.6 let the guest fall, up to six times, to any lower state that it found within 2 Å or behind a barrier under 0.3 eV. It then pulled it in up to 16 directions until it rested in a well 2 Å or more away, and relaxed up to six of those paths. r²SCAN ran up to four of the lowest. From r²SCAN's start, another learned potential then made bands to up to 32 points around the guest, and r²SCAN ran up to three of the lowest. Where r²SCAN met a lower start, both searches proposed again from there, for up to six rounds in all. r²SCAN's lowest band from the last start that moves the guest 1.8 Å or more is given, with any that ends in a well preferred. In 2 of the voids a like guest's result pointed to a much lower path or site, so its path, or its whole structure with this guest in its place, was tried too, with more rounds from any lower start. ", "definitions": "The solution energy is the cell's with the guest, less the host's and that of an atom of the guest's element. Where the host relaxed to a lower state once the guest was taken out, that state is the reference (host_settled_by_eV). The barrier is the path's top over its start, and the top over the element is the sum of those two. Any settling of the glass along the path counts in its top and end. An element's reference is its crystal, relaxed in each functional: hexagonal close-packed Zn. A rate is (kT/h) exp(−barrier/kT), with that prefactor assumed, for a guest that is already at the start. It ignores the hop back, and so is no rate of diffusion. Neighbours lie within 0.45 Å of the sum of the two covalent radii. Charges and volumes are Bader's, and are null where the program warned of unstable basins at or beside the guest, and for Be, whose charges proved erratic. Moments are Hirshfeld's, and in a host that is otherwise no magnet a small one on the cell alone may be an artefact. atoms_near lists those within 3.6 Å of the guest, by their x, y and z from it in Å. band is at the one k-point, and gives each image's distance of the guest from its start in Å, and its energy in eV. Of the other bands, an unfinished one was usually stopped as too high, so its top is no saddle, and one to no well ends under 0.05 eV below its top. band's_warnings are the program's own codes. estimated_change_at_a_relaxed_volume_eV comes from the pressures and the bulk modulus, and isn't included in any value.", "lab_check": "This missed its check. It rests on three loose measurements of Cu's activation energy, with a mark of 25% on average. The last probably includes the energy of solution, and our mean top over the element is 58% under it. We found no value that we could use for amorphous Ta–N, Ta–Si–N, Ti–Si–N, W–N or a carbide. In 32 scored cases in metallic glasses the same barrier was on average 53% off, and too low in all. So these single hops' barriers and rates shouldn't be taken for those of long-range diffusion. No solution energy was checked.", "known_errors": "Sites differ, so in nitrides and carbides a case's mean solution energy has a standard error of about 0.24 eV (34% of its typical size), and its mean barrier one of 0.23 eV (18%). In other hosts those are 0.16 eV (26%) and 0.18 eV (16%). A missed path leaves a barrier too high, and a missed site leaves a solution energy too high and usually its barrier too low. A settling of the glass that no run exposed counts as binding, and leaves a solution energy too low. The later rounds of the search lowered the first round's top by over 0.1 eV in 161 of 791 voids. In 5% of hops the motion across the top is chiefly the host's, so the barrier of the guest's own step may differ. In 15 cases, a search twice as hard from another seed moved 90 solution energies by a mean of 0.24 eV (31% of their mean size): 22 down and 14 up by over 0.1 eV, and at worst by 2.0. It moved 88 barriers by a mean of 0.29 eV (22% of their mean size): 22 down and 24 up by over 0.1 eV, and at worst by 2.5. It moved those 15 cases' mean barriers by a mean of 0.16 eV (12% of their mean size). Going from the one k-point to the mesh moved 1309 barriers of voids and vacancies by a mean of 0.05 eV (5% of their mean size), and a 3×3×3 mesh then moved 16 voids' barriers by a mean of 0.02 eV (1% of their mean size). VASP's r²SCAN, on the same structures, differed from 23 barriers by a mean of 0.005 eV (0.5% of their mean size). The test of a top's order left 13 voids' barriers unchanged, 12 of them in metallic glasses. Three more, in trial cells of nitrides, gave no comparison, as the repeat found a lower start. No larger cell was tried.", "the_host": {"cells": "3 periodic cells with no surface, chosen from four or five for a low energy and no strong Bragg peak, though so small a cell can be partly ordered or demixed. Learned potentials quenched them from the melt (NEP89, under 1 GPa, at about 40 and 100 K/ps), with springs to keep hot anions from pairing. The learned PET-MAD-S 1.6 annealed each briefly and kept whichever of 540 or more local disturbances, swaps of unlike atoms among them, lowered it, and r²SCAN relaxed it to about zero stress. Such a glass can still settle further, and a deposited film can be more porous, less pure or crystalline.", "atoms_in_a_cell": {"N": 28, "Ru": 40, "Ta": 40}, "in_r²SCAN_without_spin": {"density_g_cm3": 13.24, "one_cell's_rough_bulk_modulus_GPa": 230, "states_at_the_Fermi_level_per_eV_and_atom": 0.48, "mean_Bader_charges_e": {"N": -1.59, "Ru": -0.57, "Ta": 1.68}}}, "over_the_voids": {"solution_energy_eV": {"count": 6, "r²SCAN's_range": [1.5], "r²SCAN's_standard_error": 0.17, "methods'_agreement_beyond_0.05_eV": {"on_each_member's_sign": {"agree": 5, "disagree": 1}, "on_each_pair's_order": {"agree": 12, "disagree": 2, "too_close_to_tell": 1}}}, "barrier_eV": {"count": 6, "r²SCAN's_range": [0.73], "r²SCAN's_standard_error": 0.38, "methods'_agreement_beyond_0.05_eV": {"on_each_member's_sign": {"agree": 6, "disagree": 0}, "on_each_pair's_order": {"agree": 10, "disagree": 1, "too_close_to_tell": 4}}}, "top_over_the_element_eV": {"count": 6, "r²SCAN's_standard_error": 0.35, "methods'_agreement_beyond_0.05_eV": {"on_each_member's_sign": {"agree": 6, "disagree": 0}, "on_each_pair's_order": {"agree": 15, "disagree": 0}}}}, "voids": [{"cell": 1, "solution_energy_eV": {"PBEsol": 0.42, "RPBE": 0.9}, "barrier_eV": {"PBEsol": 1.28}, "top_over_the_element_eV": {"PBEsol": 1.7, "RPBE": 1.83}, "end_over_start_eV": {"PBEsol": 1.11}, "log10_of_the_hop's_rate_per_s": {"100 °C": {"r²SCAN": -0.9, "PBEsol": -4.4, "RPBE": 0.3, "spread": 4.7}, "400 °C": {"r²SCAN": 5.5, "PBEsol": 3.6, "RPBE": 6.2, "spread": 2.6}}, "in_r²SCAN": {"start's_distance_from_the_void_Å": 0.7, "at_the_start": {"neighbours": {"N": {"count": 1, "shortest_Å": 2.35, "mean_Å": 2.35}, "Ru": {"count": 5, "shortest_Å": 2.55, "mean_Å": 2.69}, "Ta": {"count": 4, "shortest_Å": 2.59, "mean_Å": 2.79}}, "charge_e": 0.09, "volume_Å³": 12.5, "moment_μB": 0.0}, "host_atoms_displaced_over_1_Å_at_the_start": {"N": 1}, "rise_in_the_cell's_pressure_on_insertion_GPa": 1.54, "estimated_change_at_a_relaxed_volume_eV": {"solution_energy": -0.04, "barrier": -0.11}, "at_the_top": {"neighbours": {"N": {"count": 1, "shortest_Å": 2.05, "mean_Å": 2.05}, "Ru": {"count": 3, "shortest_Å": 2.55, "mean_Å": 2.72}, "Ta": {"count": 4, "shortest_Å": 2.51, "mean_Å": 2.79}}, "charge_e": 0.06, "volume_Å³": 13.7, "moment_μB": 0.0}, "moving_most_across_the_top": "the guest", "at_the_end": {"neighbours": {"N": {"count": 1, "shortest_Å": 2.15, "mean_Å": 2.15}, "Ru": {"count": 3, "shortest_Å": 2.37, "mean_Å": 2.52}, "Ta": {"count": 5, "shortest_Å": 2.62, "mean_Å": 2.78}}, "charge_e": 0.03, "volume_Å³": 12.9, "moment_μB": 0.0}, "jump_Å": 2.08, "neighbours_left_behind": 5, "other_atoms_that_moved_over_1_Å": ["Ru 1.5", "N 1.1"], "band": [[0.0, 0.0], [0.0, 0.0], [0.0, 0.0], [0.1, 0.15], [0.1, 0.2], [0.1, 0.48], [0.2, 0.73], [0.5, 0.96], [1.2], [1.8, 0.98], [2.1, 0.87]], "other_bands'_tops_eV": ["1.76", "2.32", "1.49 (unfinished)", "2.45 (unfinished)"], "moved_with_spin": false, "rise_in_the_cell's_pressure_from_start_to_top_GPa": 1.37}}, {"cell": 1, "took_the_site_of_a_host_atom": "Ta", "solution_energy_eV": {"r²SCAN": 0.56, "PBEsol": 0.59, "RPBE": 0.18}, "end_over_start_eV": {"PBEsol": 0.57, "RPBE": 0.68}, "log10_of_the_hop's_rate_per_s": {"100 °C": {"r²SCAN": -30.4, "PBEsol": -28.7, "RPBE": -28.4, "spread": 2.0}, "400 °C": {"r²SCAN": -10.8, "PBEsol": -9.9, "RPBE": -9.8, "spread": 1.0}}, "in_r²SCAN": {"start's_distance_from_the_void_Å": 2.8, "at_the_start": {"neighbours": {"N": {"count": 1, "shortest_Å": 2.32, "mean_Å": 2.32}, "Ru": {"count": 4, "shortest_Å": 2.57, "mean_Å": 2.74}, "Ta": {"count": 6, "shortest_Å": 2.95, "mean_Å": 3.08}}, "charge_e": 0.29, "volume_Å³": 14.0, "moment_μB": 0.0}, "host_atoms_displaced_over_1_Å_at_the_start": {"N": 2, "Ta": 2}, "rise_in_the_cell's_pressure_on_insertion_GPa": 4.34, "estimated_change_at_a_relaxed_volume_eV": {"solution_energy": -0.35, "barrier": -0.23}, "at_the_top": {"neighbours": {"N": {"count": 1, "shortest_Å": 2.08, "mean_Å": 2.08}, "Ru": {"count": 2, "shortest_Å": 2.27, "mean_Å": 2.3}, "Ta": {"count": 4, "shortest_Å": 2.73, "mean_Å": 2.87}}, "charge_e": 0.28, "volume_Å³": 13.4, "moment_μB": 0.0}, "moving_most_across_the_top": "the guest", "at_the_end": {"neighbours": {"Ru": {"count": 5, "shortest_Å": 2.7, "mean_Å": 2.75}, "Ta": {"count": 6, "shortest_Å": 2.64, "mean_Å": 2.99}}, "charge_e": 0.0, "volume_Å³": 13.5, "moment_μB": 0.0}, "jump_Å": 2.65, "neighbours_left_behind": 6, "other_atoms_that_moved_over_1_Å": ["Ru 2.6"], "band": [[0.0, 0.0], [0.2, 0.42], [0.4, 0.9], [0.5, 2.55], [0.6, 3.11], [0.8, 2.85], [1.2, 3.23], [1.8, 2.52], [2.5, 1.04], [2.6, 0.79], [2.6, 0.83]], "band's_warnings": ["neb_end_point"], "other_bands'_tops_eV": ["3.25", "3.52 (unfinished)", "3.89 (unfinished)", "4.10 (unfinished)", "4.45 (unfinished)"], "moved_with_spin": false, "rise_in_the_cell's_pressure_from_start_to_top_GPa": 1.19}}, {"cell": 2, "solution_energy_eV": {"PBEsol": -0.11, "RPBE": 0.36}, "top_over_the_element_eV": {"PBEsol": 1.01, "RPBE": 1.5}, "end_over_start_eV": {"PBEsol": 0.99, "RPBE": 0.92}, "log10_of_the_hop's_rate_per_s": {"100 °C": {"r²SCAN": -2.2, "PBEsol": -2.3, "RPBE": -2.6, "spread": 0.4}, "400 °C": {"r²SCAN": 4.8, "PBEsol": 4.7, "RPBE": 4.6, "spread": 0.2}}, "in_r²SCAN": {"start's_distance_from_the_void_Å": 0.7, "at_the_start": {"neighbours": {"N": {"count": 1, "shortest_Å": 2.09, "mean_Å": 2.09}, "Ta": {"count": 8, "shortest_Å": 2.72, "mean_Å": 3.06}}, "charge_e": 0.28, "volume_Å³": 14.7, "moment_μB": 0.0}, "host_atoms_displaced_over_1_Å_at_the_start": {"N": 1}, "rise_in_the_cell's_pressure_on_insertion_GPa": -0.12, "estimated_change_at_a_relaxed_volume_eV": {"solution_energy": 0.0, "barrier": -0.01}, "at_the_top": {"neighbours": {"N": {"count": 4, "shortest_Å": 1.93, "mean_Å": 2.13}, "Ru": {"count": 1, "shortest_Å": 3.08, "mean_Å": 3.08}, "Ta": {"count": 5, "shortest_Å": 2.61, "mean_Å": 2.73}}, "charge_e": 0.66, "volume_Å³": 11.6, "moment_μB": 0.0}, "moving_most_across_the_top": "the guest", "at_the_end": {"neighbours": {"N": {"count": 3, "shortest_Å": 1.93, "mean_Å": 2.05}, "Ru": {"count": 1, "shortest_Å": 2.59, "mean_Å": 2.59}, "Ta": {"count": 7, "shortest_Å": 2.59, "mean_Å": 2.89}}, "charge_e": 0.69, "volume_Å³": 10.5, "moment_μB": 0.0}, "jump_Å": 2.4, "neighbours_left_behind": 5, "other_atoms_that_moved_over_1_Å": [], "band": [[0.0, 0.0], [0.4, 0.08], [0.8, 0.38], [1.3, 0.88], [1.8, 1.05], [2.2, 0.91], [2.4, 0.85]], "other_bands'_tops_eV": ["1.05", "1.08", "3.61 (unfinished)"], "moved_with_spin": false, "rise_in_the_cell's_pressure_from_start_to_top_GPa": 0.75}}, {"cell": 2, "solution_energy_eV": {"r²SCAN": 1.5, "PBEsol": 1.33, "RPBE": 1.5}, "barrier_eV": {"r²SCAN": 0.73, "PBEsol": 0.86, "RPBE": 0.91}, "top_over_the_element_eV": {"r²SCAN": 2.23, "PBEsol": 2.18, "RPBE": 2.41}, "end_over_start_eV": {"r²SCAN": 0.35, "PBEsol": 0.55, "RPBE": 0.55}, "log10_of_the_hop's_rate_per_s": {"100 °C": {"r²SCAN": 3.0, "PBEsol": 1.3, "RPBE": 0.6, "spread": 2.4}, "400 °C": {"r²SCAN": 7.7, "PBEsol": 6.7, "RPBE": 6.3, "spread": 1.4}}, "in_r²SCAN": {"start's_distance_from_the_void_Å": 2.6, "at_the_start": {"neighbours": {"N": {"count": 1, "shortest_Å": 2.06, "mean_Å": 2.06}, "Ru": {"count": 3, "shortest_Å": 2.52, "mean_Å": 2.68}, "Ta": {"count": 5, "shortest_Å": 2.54, "mean_Å": 2.67}}, "charge_e": 0.09, "volume_Å³": 11.8, "moment_μB": 0.0}, "host_atoms_displaced_over_1_Å_at_the_start": {"N": 1}, "rise_in_the_cell's_pressure_on_insertion_GPa": 1.9, "estimated_change_at_a_relaxed_volume_eV": {"solution_energy": -0.07, "barrier": 0.03}, "at_the_top": {"neighbours": {"N": {"count": 4, "shortest_Å": 1.98, "mean_Å": 2.09}, "Ta": {"count": 7, "shortest_Å": 2.63, "mean_Å": 2.88}}, "charge_e": 0.9, "volume_Å³": 9.8, "moment_μB": 0.0}, "moving_most_across_the_top": "the guest", "at_the_end": {"neighbours": {"N": {"count": 4, "shortest_Å": 2.04, "mean_Å": 2.11}, "Ru": {"count": 1, "shortest_Å": 2.93, "mean_Å": 2.93}, "Ta": {"count": 6, "shortest_Å": 2.67, "mean_Å": 2.86}}, "charge_e": 0.94, "volume_Å³": 9.6, "moment_μB": 0.0}, "jump_Å": 2.77, "neighbours_left_behind": 7, "other_atoms_that_moved_over_1_Å": [], "band": [[0.0, 0.0], [0.3, 0.3], [0.7, 0.6], [1.3, 0.73], [1.9, 0.53], [2.3, 0.4], [2.8, 0.34]], "other_bands'_tops_eV": ["0.73", "0.97 (unfinished)", "1.92 (unfinished)"], "moved_with_spin": false, "rise_in_the_cell's_pressure_from_start_to_top_GPa": -0.35}}, {"cell": 3, "solution_energy_eV": {"PBEsol": 1.05, "RPBE": 1.27}, "barrier_eV": {"PBEsol": 2.01, "RPBE": 1.92}, "top_over_the_element_eV": {"PBEsol": 3.05}, "end_over_start_eV": {"PBEsol": 1.27, "RPBE": 1.07}, "log10_of_the_hop's_rate_per_s": {"100 °C": {"r²SCAN": -14.3, "PBEsol": -14.2, "RPBE": -13.0, "spread": 1.3}, "400 °C": {"r²SCAN": -1.9, "PBEsol": -1.9, "RPBE": -1.2, "spread": 0.7}}, "in_r²SCAN": {"start's_distance_from_the_void_Å": 1.1, "at_the_start": {"neighbours": {"Ru": {"count": 1, "shortest_Å": 2.94, "mean_Å": 2.94}, "Ta": {"count": 7, "shortest_Å": 2.69, "mean_Å": 2.83}}, "charge_e": -0.3, "volume_Å³": 15.8, "moment_μB": 0.0}, "host_atoms_displaced_over_1_Å_at_the_start": {"N": 4}, "rise_in_the_cell's_pressure_on_insertion_GPa": 1.84, "estimated_change_at_a_relaxed_volume_eV": {"solution_energy": -0.06, "barrier": -0.11}, "at_the_top": {"neighbours": {"N": {"count": 2, "shortest_Å": 1.9, "mean_Å": 2.01}, "Ru": {"count": 1, "shortest_Å": 2.64, "mean_Å": 2.64}, "Ta": {"count": 4, "shortest_Å": 2.51, "mean_Å": 2.7}}, "charge_e": 0.67, "volume_Å³": 11.8, "moment_μB": 0.0, "atoms_near": "N -0.40 -1.84 0.21; N 0.87 1.26 -1.47; N -0.28 2.23 1.03; Ta 1.61 1.82 0.61; Ta -2.31 -0.93 -0.44; N 2.60 -0.15 0.17; Ru -0.69 0.20 -2.55; N -2.48 0.40 1.13; Ta 1.89 -2.09 0.37; Ta -0.85 2.52 -1.18; Ta 2.89 0.69 -1.72; Ta -0.39 -3.20 -1.35; Ta -1.85 1.97 2.34"}, "moving_most_across_the_top": "the guest", "at_the_end": {"neighbours": {"N": {"count": 2, "shortest_Å": 1.95, "mean_Å": 1.98}, "Ru": {"count": 2, "shortest_Å": 2.39, "mean_Å": 2.41}, "Ta": {"count": 5, "shortest_Å": 2.6, "mean_Å": 2.8}}, "charge_e": 0.38, "volume_Å³": 11.0, "moment_μB": 0.0}, "jump_Å": 3.1, "neighbours_left_behind": 5, "other_atoms_that_moved_over_1_Å": ["N 1.5"], "band": [[0.0, 0.0], [0.2, 0.19], [0.3, 0.24], [0.2, 0.06], [0.3, 0.08], [0.7, 0.8], [1.4, 1.86], [1.9, 2.08], [2.4, 1.75], [2.9, 1.09], [3.1, 1.01]], "band's_warnings": ["neb_end_point"], "other_bands'_tops_eV": ["2.40", "2.37 (unfinished)", "2.42 (unfinished)", "2.61 (unfinished)", "2.23 (unfinished)"], "moved_with_spin": false, "rise_in_the_cell's_pressure_from_start_to_top_GPa": 1.16}}, {"cell": 3, "solution_energy_eV": {"r²SCAN": 1.04, "PBEsol": 0.97, "RPBE": 1.08}, "barrier_eV": {"r²SCAN": 1.07, "RPBE": 0.96}, "top_over_the_element_eV": {"r²SCAN": 2.11, "PBEsol": 2.12, "RPBE": 2.04}, "log10_of_the_hop's_rate_per_s": {"100 °C": {"r²SCAN": -1.6, "PBEsol": -2.7, "RPBE": 0.0, "spread": 2.7}, "400 °C": {"r²SCAN": 5.1, "PBEsol": 4.5, "RPBE": 6.0, "spread": 1.5}}, "in_r²SCAN": {"start's_distance_from_the_void_Å": 0.6, "at_the_start": {"neighbours": {"Ru": {"count": 2, "shortest_Å": 2.39, "mean_Å": 2.41}, "Ta": {"count": 7, "shortest_Å": 2.51, "mean_Å": 2.77}}, "charge_e": -0.47, "volume_Å³": 13.2, "moment_μB": 0.0, "atoms_near": "Ru 0.45 1.61 -1.72; Ru 0.19 -2.41 0.24; Ta -0.79 1.68 1.69; Ta 1.54 -0.38 2.00; Ta -0.82 -0.90 -2.25; Ta 2.34 -0.84 -1.14; N -2.47 0.30 1.29; N 2.78 0.44 0.38; Ta -2.31 -1.67 0.39; Ta -2.50 1.42 -0.56; N -2.58 -0.49 -1.34; N -0.27 -0.01 3.05; Ta 2.12 2.39 0.45; N -1.51 2.21 -2.23; N 0.63 3.42 -0.58; Ru -0.62 -2.13 2.83"}, "host_atoms_displaced_over_1_Å_at_the_start": {"N": 1}, "rise_in_the_cell's_pressure_on_insertion_GPa": 2.57, "estimated_change_at_a_relaxed_volume_eV": {"solution_energy": -0.13, "barrier": -0.13}, "at_the_top": {"neighbours": {"Ru": {"count": 4, "shortest_Å": 2.37, "mean_Å": 2.61}, "Ta": {"count": 4, "shortest_Å": 2.51, "mean_Å": 2.76}}, "charge_e": -0.11, "volume_Å³": 13.1, "moment_μB": 0.0}, "moving_most_across_the_top": "Ru, 6.8 Å from the guest", "at_the_end": {"neighbours": {"Ru": {"count": 4, "shortest_Å": 2.35, "mean_Å": 2.59}, "Ta": {"count": 4, "shortest_Å": 2.52, "mean_Å": 2.78}}, "charge_e": -0.12, "volume_Å³": 12.9, "moment_μB": 0.0}, "jump_Å": 2.4, "neighbours_left_behind": 5, "other_atoms_that_moved_over_1_Å": ["Ta 1.5"], "band": [[0.0, 0.0], [0.0, 0.25], [0.0, 0.42], [0.1, 0.53], [0.3, 0.6], [0.6, 0.64], [0.9, 0.69], [1.3, 0.78], [2.0, 0.93], [2.3, 0.99], [2.4, 0.87]], "other_bands'_tops_eV": ["1.54", "1.55", "2.35 (unfinished)"], "moved_with_spin": false, "rise_in_the_cell's_pressure_from_start_to_top_GPa": 1.07}}], "run_times": ["a search for paths on the learned potential PET-MAD-S 1.6 (109 atoms): 2,825 s on 16 vCPUs (Intel Xeon).", "r²SCAN relaxations and elastic bands in our DFT code, for a guest in a void, 20 runs (109 atoms): 33 to 140 s each on one H100.", "searches for saddles and their ends with a learned potential, and not DFT, 9 runs (109 atoms): 31 to 165 s each on one shared H100.", "searches for lower electronic states, and single points in r²SCAN, PBEsol and RPBE, in our DFT code, 7 runs (108 to 109 atoms): 48 to 153 s each on one H100.", "a search for paths on the learned potential PET-MAD-S 1.6, 3 runs (109 atoms): 1,018 to 2,186 s each on 4 vCPUs (AMD EPYC, AMD EPYC 9755).", "r²SCAN relaxation of an element's crystal in our DFT code (2 atoms): 9 s on 8 vCPUs (AMD EPYC).", "PBEsol relaxation of an element's crystal in our DFT code (2 atoms): 6 s on 8 vCPUs (AMD EPYC).", "RPBE relaxation of an element's crystal in our DFT code (2 atoms): 7 s on 8 vCPUs (AMD EPYC).", "searches for lower electronic states, and single points in r²SCAN, PBEsol and RPBE, in our DFT code, 2 runs (108 atoms): 45 to 55 s each on one H200."]}